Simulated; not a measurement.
{"formula": "C4H10Cl2CuN2O4", "space_group": "C2/c", "property": "Bader charges", "method": {"name": "r²SCAN+rVV10, with Bader's analysis of the density", "program": "our DFT code", "known_error": "In our tests on over 100 crystals, our DFT code's and VASP's mean charges of an element differed by 0.01 e in the median, and by about 0.3 e at most, in perchlorates, where our DFT code's match a calculation with all the electrons."}, "notes": ["Sites are numbered by element in the order of the structure's list, and are given only where an element's atoms differ by 0.05 e or more.", "A Bader charge is not an oxidation state: in a salt it's usually smaller, and in an alloy it also counts how the atoms share the space.", "Our own script averages the atoms' charges, and gives any maximum of the density on a bond between two like atoms of a non-metal or metalloid to those atoms.", "The remaining notes are on the crystal's structure and ground state.", "r²SCAN binds monovalent Cu in oxides too weakly against divalent Cu and the metal, by about 0.1 eV for each Cu atom in our test against measurement. So it makes Cu₂O unstable against CuO and Cu, though the real one is stable. r²SCAN binds monovalent Cu in halides too weakly against divalent Cu and the metal, by 0.3 to 0.5 eV for each Cu atom in our tests against measurement. So it makes the real CuCl, CuBr and CuI unstable, and halides with less Cu too stable.", "Without a U, the gap in r²SCAN+rVV10 of a compound with moments on an open d shell can be several times too narrow.", "r²SCAN+rVV10 can choose the wrong magnetic order, or give one to a crystal that really has none."], "structure": {"cell": {"a": 20.657, "b": 3.892, "c": 15.206, "beta": 132.71}, "sites": [["N", "8f", 0.0449, 0.1281, 0.4708], ["H", "8f", 0.0194, 0.2813, 0.6503], ["H", "8f", 0.0793, 0.2122, 0.4485], ["H", "8f", 0.0827, 0.0918, 0.1982], ["H", "8f", 0.1995, 0.3965, 0.1132], ["H", "8f", 0.2157, 0.3374, 0.8041], ["Cu", "4c", 0.25, 0.25, 0], ["C", "8f", 0.0342, 0.0685, 0.6193], ["C", "8f", 0.078, 0.2065, 0.5792], ["O", "8f", 0.1453, 0.3898, 0.6494], ["O", "8f", 0.2337, 0.2235, 0.1118], ["Cl", "8f", 0.1321, 0.4038, 0.3774]], "relaxed_in": "r²SCAN+rVV10", "starting_structure": "a measured one from the Crystallography Open Database"}, "values": {"mean_charges_e": {"N": -1.33, "H": 0.4, "Cu": 1.15, "C": 0.94, "O": -1.24, "Cl": -0.64}, "charges_of_unlike_sites_e": {"H1": 0.1, "H2": 0.49, "H3": 0.12, "H4": 0.65, "H5": 0.65, "C1": 0.34, "C2": 1.54}, "mean_basin_volumes_Å3": {"N": 12.8, "H": 3.3, "Cu": 11.2, "C": 6.4, "O": 16.8, "Cl": 30.1}}, "ground_state": {"method": "r²SCAN+rVV10", "program": "our DFT code", "energy_above_hull_meV_per_atom": 123, "magnetic_order": "antiferromagnetic"}, "run_times": {"this_property": ["Our DFT code, r²SCAN+rVV10 single point with Bader charges (92 atoms, 48 k-points, spin-polarised): 2.4 min on 16 vCPUs (AMD EPYC)."]}}